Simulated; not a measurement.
{"formula": "FeInUS3", "space_group": "Cmcm", "property": "Bader charges", "method": {"name": "r²SCAN, with Bader's analysis of the density", "program": "our DFT code", "known_error": "In our tests on over 100 crystals, our DFT code's and VASP's mean charges of an element differed by 0.01 e in the median, and by about 0.3 e at most, in perchlorates, where our DFT code's match a calculation with all the electrons."}, "notes": ["A Bader charge is not an oxidation state: in a salt it's usually smaller, and in an alloy it also counts how the atoms share the space.", "Our own script averages the atoms' charges, and gives any maximum of the density on a bond between two like atoms of a non-metal or metalloid to those atoms.", "Electrons between the atoms, as in an electride, count as an atom's unless the density has a maximum there.", "The values leave out spin–orbit coupling.", "The remaining notes are on the crystal's structure and ground state.", "A partly filled 5f shell has several states in r²SCAN, and a calculation can end in one that is up to 0.1 eV per atom above the lowest, with another gap and another ranking of the magnetic orders. In our tests, r²SCAN's volumes for metals with moments on uranium ran from 4% too small to 7% too large.", "DFT can miss strong correlation in the 5f bands of uranium, so the real states at the Fermi level may be quite different.", "Without a U, r²SCAN can turn an insulating sulfide or selenide with moments into a metal, as r²SCAN did GaV₄S₈ in our tests, though most such metals had no gap in HSE06 either.", "r²SCAN can give a metal moments that are too large, or that the real one lacks, and can choose the wrong order.", "r²SCAN puts the magnetic metals Cr, Fe and Co too low in energy beside many of their compounds, so this crystal's energy above the hull may be too high."], "caution": "The crystal's structure or ground state is in some doubt; see the notes after the results.", "structure": {"cell": {"a": 3.852, "b": 14.446, "c": 10.347}, "sites": [["Fe", "4c", 0, 0.468, 0.25], ["In", "4c", 0, 0.7552, 0.25], ["U", "4a", 0, 0, 0], ["S", "4c", 0, 0.0619, 0.25], ["S", "8f", 0, 0.3751, 0.0692]], "relaxed_in": "r²SCAN", "starting_structure": "a calculated one from the Alexandria database"}, "values": {"mean_charges_e": {"Fe": 0.81, "In": 0.72, "U": 1.92, "S": -1.15}, "mean_basin_volumes_Å3": {"Fe": 12.4, "In": 29.2, "U": 19.5, "S": 27.6}}, "ground_state": {"method": "r²SCAN", "program": "our DFT code", "energy_above_hull_meV_per_atom": 93, "magnetic_order": "ferrimagnetic", "kind_of_order_is_decided_in_this_method": false}, "notes_on_the_results": {"notes": ["The remaining notes are on the crystal's structure and ground state.", "The ground state's moments on uranium are the spins alone, without the orbital moments that spin–orbit coupling brings. The real moments on uranium, and their order, may be quite different, and in many such metals they vanish.", "The magnetic order is undecided, since the lowest states are too close to rank with confidence.", "Its orders lie further apart than couplings of spins could put them, mostly by their fillings of the 5f orbitals, so the order is in doubt."]}, "run_times": {"this_property": ["Our DFT code, r²SCAN single point with Bader charges (12 atoms, 320 k-points, spin-polarised): 59 s on 16 vCPUs (Intel Xeon)."]}}